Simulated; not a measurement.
{"formula": "Be2(BO3)(OH)·H2O", "space_group": "P1", "property": "effective masses", "method": {"name": "r²SCAN+rVV10 without spin–orbit coupling or phonons, as the bare bands' conductivity masses, averaged over each edge's carriers at 300 K", "program": "The DFT code and BoltzTraP2 26.3.1", "known_error": "We have no test on bands as narrow as its holes', whose masses depend strongly on the functional, and whose real carriers often hop as small polarons, while in our tests the electrons' masses of 12 semiconductors were 8% off HSE06's."}, "notes": ["A carrier's mass is the harmonic mean over directions.", "The distance to the next band is the least at one k-point, among the states within 0.1 eV of the edge.", "Coordinates of k are in the reciprocal axes of the conventional cell.", "The remaining notes are on the crystal's structure and ground state.", "The gap in r²SCAN+rVV10 is typically 20 to 30% too narrow, by our tests."], "structure": {"cell": {"a": 4.413, "b": 4.427, "c": 5.241, "alpha": 91.36, "beta": 91.08, "gamma": 119.84}, "sites": [["Be", "1a", 0, 0, 0], ["Be", "1a", 0.3391, 0.678, 0.2064], ["H", "1a", 0.1253, 0.8639, 0.6099], ["H", "1a", 0.2359, 0.4684, 0.583], ["H", "1a", 0.7478, 0.8681, 0.6072], ["B", "1a", 0.6704, 0.3404, 0.0981], ["O", "1a", 0.3456, 0.6987, 0.5123], ["O", "1a", 0.3617, 0.0321, 0.1011], ["O", "1a", 0.6708, 0.6499, 0.101], ["O", "1a", 0.9797, 0.3398, 0.0917], ["O", "1a", 0.9941, 0.9798, 0.6845]], "relaxed_in": "r²SCAN+rVV10", "starting_structure": "a calculated one from the Open Quantum Materials Database"}, "values": {"electron_mass_mₑ": 0.55, "electron_masses_by_direction_mₑ": {"at 3° from the normal to the ab plane": 0.5, "at 18° from the normal to the ac plane": 0.56, "at 18° from a": 0.58}, "electron_mass_within_layers_mₑ": 0.57, "electron_density_of_states_mass_mₑ": 0.54, "effective_density_of_conduction_states_at_300_K_per_cm3": 1e+19, "conduction_bottom_at": "Γ", "distance_to_the_next_conduction_band_eV": 2.57, "hole_mass_mₑ": 5.1, "hole_masses_by_direction_mₑ": {"at 29° from a": 3.2, "at 44° from the normal to the bc plane": 4.8, "at 40° from the normal to the ac plane": 16}, "hole_mass_within_layers_mₑ": 4.9, "hole_density_of_states_mass_mₑ": 6.2, "effective_density_of_valence_states_at_300_K_per_cm3": 3.9e+20, "valence_top_at": "zone-boundary point k = (0, 0.5, 0)", "distance_to_the_next_valence_band_eV": 0.26}, "ground_state": {"method": "r²SCAN+rVV10", "program": "dft", "energy_above_hull_meV_per_atom": 0, "magnetic_order": "none"}, "run_times": {"this_property": ["r²SCAN+rVV10 single point with band energies, 5 runs (11 atoms, 120 k-points): from 6 s (bands at 140 k-points) to 10 s (bands at 303 k-points) on 16 vCPUs (AMD EPYC), summing to 38 s.", "BoltzTraP2, band interpolation and Boltzmann transport (11 atoms, 3 bands, 727 irreducible k-points): 30 s on 4 vCPUs (AMD EPYC).", "Together these used 12 vCPU-minutes."]}}